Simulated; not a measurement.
{"formula": "K4CaCl6", "space_group": "R-3c", "property": "electric field gradients and quadrupole couplings", "method": {"name": "r²SCAN+rVV10", "program": "dft", "known_error": "In our tests on 74 crystals, 83 quadrupole couplings of various elements lay typically 10% from the measured ones, and within 25% four times in five, though small ones can be far off."}, "notes": ["The gradients are for atoms at rest. Vzz is the tensor's principal value of largest size. A coupling is the size of eQVzz/h, for the isotope's tabulated quadrupole moment Q (Stone, IAEA, INDC(NDS)-0833, 2021). A site's number counts its element's sites in the structure's order.", "The remaining notes are on the crystal's structure and ground state.", "The gap of a halide in r²SCAN+rVV10 is typically 25 to 35% too narrow, by our tests."], "caution": "Some of these results are doubtful; see the notes after them.", "values": {"sites": {"K1": {"Vzz_1e21_V_per_m2": -1.59, "asymmetry": 0.0, "isotope": "39K", "quadrupole_coupling_size_MHz": 2.33, "highest_NQR_line_MHz": 1.16}, "K2": {"Vzz_1e21_V_per_m2": -0.56, "asymmetry": 0.24, "isotope": "39K", "quadrupole_coupling_size_MHz": 0.823, "highest_NQR_line_MHz": 0.415}, "Ca": {"Vzz_1e21_V_per_m2": -0.058, "asymmetry": 0.0, "isotope": "43Ca", "quadrupole_coupling_size_MHz": 0.057, "highest_NQR_line_MHz": 0.012}, "Cl": {"Vzz_1e21_V_per_m2": 1.33, "asymmetry": 0.89, "Vzz_axis": "at 20° to its shortest bond (to Ca)", "isotope": "35Cl", "quadrupole_coupling_size_MHz": 2.63, "highest_NQR_line_MHz": 1.48}}}, "structure": {"cell": {"a": 12.108, "c": 14.942}, "sites": [["K", "6a", 0, 0, 0.25], ["K", "18e", 0.375, 0, 0.25], ["Ca", "6b", 0, 0, 0], ["Cl", "36f", 0.0312, 0.1951, 0.3947]], "relaxed_in": "r²SCAN+rVV10", "starting_structure": "a calculated one from the Alexandria database"}, "ground_state": {"method": "r²SCAN+rVV10", "program": "dft", "energy_above_hull_meV_per_atom": 7, "magnetic_order": "none"}, "notes_on_the_results": {"notes": ["By Löwdin's projections, Cl's p orbital along the axis of Vzz holds 1.88 electrons, and the two across it 1.92 each on average. These counts move charge from anions to cations, so they compare only between sites with like neighbours, and to about 0.03 electron. In our tests an imbalance of under 0.2 electron followed the gradient poorly.", "Where the asymmetry is near 1, Vzz's sign and axis say little."]}, "run_times": {"this_property": ["r²SCAN+rVV10 single point with electric field gradients (22 atoms, 54 k-points): 4 s on 16 vCPUs (AMD EPYC).", "r²SCAN+rVV10 single point (22 atoms, 54 k-points): 11 s on 16 vCPUs (AMD EPYC).", "Together these used 4.0 vCPU-minutes."]}}